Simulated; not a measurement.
{"formula": "W2Se3S", "space_group": "P-6m2", "property": "spin–orbit splittings at the band edges", "method": {"name": "r²SCAN with spin–orbit coupling", "program": "dft", "known_error": "In our tests on 11 semiconductors with no atom heavier than tellurium, r²SCAN's split-off energies were typically 5% under the measured ones (in Carrier and Wei, arXiv:cond-mat/0403409), while its gaps are usually too narrow, and its spin splittings have had only one test against measurement (Sakano et al., arXiv:1205.3005)."}, "notes": ["The bands, and so the gap, were made self-consistent with spin–orbit coupling, with no atom moved."], "caution": "The crystal's structure or ground state is in some doubt; see the notes after the results.", "structure": {"cell": {"a": 3.265, "c": 25.983}, "sites": [["W", "1a", 0, 0, 0], ["W", "1b", 0, 0, 0.5], ["W", "2h", "1/3", "2/3", 0.2543], ["Se", "2g", 0, 0, 0.1897], ["Se", "2g", 0, 0, 0.3188], ["Se", "2h", "1/3", "2/3", 0.0646], ["S", "2h", "1/3", "2/3", 0.441]], "relaxed_in": "r²SCAN+rVV10", "starting_structure": "a calculated one from the Alexandria database"}, "values": {"r²SCAN_gap_without_the_coupling_eV": 0.61, "r²SCAN_gap_with_the_coupling_eV": 0.54, "valence_top_at": "Γ", "conduction_bottom_at": "K", "valence_spin_splitting_meV": 0, "valence_spin_splitting_coefficient_α_eV_Å": "under 0.05", "conduction_spin_splitting_meV": 17}, "ground_state": {"method": "r²SCAN+rVV10", "program": "dft", "energy_above_hull_meV_per_atom": 10, "magnetic_order": "none"}, "notes_on_the_results": {"notes": ["Without the coupling, the valence edge at Γ has three levels within 273 meV. With it, the second pair of levels there lies 265 meV lower than the first, and the third 280 meV lower. The closest fit to one threefold level has a split-off energy of 13 meV. That doesn't count as a value, since the fit misses one of the levels by 4.2 meV.", "Without the coupling, the conduction edge isn't a threefold level that lies clear of the other bands, so it gets no split-off energy.", "Spins at the valence edge: the band's two branches lie within 1 meV of each other. Near Γ they have no splitting that is linear in k, or one with a coefficient under 0.05 eV Å.", "Spins at the conduction edge: the band's two branches lie 17 meV apart, with their spins along [0 0 1]. The edge is a valley away from the k-points at which time reversal makes them meet, so it has no linear coefficient.", "The remaining notes are on the crystal's structure and ground state.", "At its size, the gap in r²SCAN+rVV10 is typically 20 to 40% too narrow, by our tests, and can be under half the real one."]}, "run_times": {"this_property": ["r²SCAN single point, 2 runs (12 atoms): 10 s (49 k-points) and 23 s (288 k-points) on 4 vCPUs (AMD EPYC).", "r²SCAN single point with band energies (12 atoms, 200 k-points, bands at 79 k-points): 15 s on 16 vCPUs (AMD EPYC).", "r²SCAN single point with band energies (12 atoms, 200 k-points, bands at 25 k-points): 16 s on 4 vCPUs (AMD EPYC).", "r²SCAN+SOC single point with band energies (12 atoms, 128 k-points, with a search for the band edges over many further k-points): 30 s on 16 vCPUs (AMD EPYC).", "Together these used 15 vCPU-minutes."]}}